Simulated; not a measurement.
{"formula": "ZnScInS3", "space_group": "Cmcm", "property": "elastic stiffness", "method": {"name": "r²SCAN, from the stresses under strains of about 1% with the atoms relaxed, at 0 K", "program": "dft", "known_error": "In our tests of r²SCAN on semiconductors and insulators without moments, the bulk modulus was typically 6% from the measured one (167 crystals), and the shear modulus 4%, mostly too high (57)."}, "notes": ["The constants are the independent ones, in Voigt's notation, with x along a and y in the plane of a and b.", "The first three moduli are a polycrystal's, as Hill's means of Reuss's and Voigt's bounds, and they give the sound speeds and the Debye temperature. The hydrostatic bulk modulus is a single crystal's, in the limit of zero pressure. The minimum conductivity is Cahill's estimate of what vibrations alone would carry in the same solid fully disordered, at high temperature, and isn't the crystal's.", "An elastically stable crystal can still have unstable vibrations.", "The remaining notes are on the crystal's structure and ground state.", "The gap in r²SCAN is typically 20 to 30% too narrow, by our tests."], "caution": "Some of these results are doubtful; see the notes after them.", "values": {"bulk_modulus_GPa": 36.0, "shear_modulus_GPa": 15.5, "young_modulus_GPa": 40.7, "poisson_ratio": 0.31, "elastically_stable": true, "elastic_constants_GPa": {"C11": 96.1, "C12": 20.3, "C13": 17.9, "C22": 47.1, "C23": 12.0, "C33": 99.6, "C44": 2.3, "C55": 34.2, "C66": 13.2}, "density_g_per_cm3": 3.99, "hydrostatic_bulk_modulus_GPa": 33.8, "bulk_modulus_bounds_GPa": [33.8, 38.1], "shear_modulus_bounds_GPa": [8.3, 22.8], "universal_anisotropy_index": 8.9, "bulk_over_shear_modulus": 2.32, "young_moduli_along_x_y_z_GPa": [85.7, 42.1, 94.7], "linear_compressibilities_along_x_y_z_per_TPa": [5.49, 17.1, 6.99], "longitudinal_sound_speed_km_per_s": 3.77, "transverse_sound_speed_km_per_s": 1.97, "mean_sound_speed_km_per_s": 2.21, "debye_temperature_K": 233, "minimum_lattice_thermal_conductivity_W_per_m_K": 0.54}, "structure": {"cell": {"a": 3.784, "b": 14.075, "c": 10.049}, "sites": [["Zn", "4c", 0, 0.4581, 0.25], ["Sc", "4a", 0, 0, 0], ["In", "4c", 0, 0.7406, 0.25], ["S", "4c", 0, 0.0595, 0.25], ["S", "8f", 0, 0.3784, 0.0521]], "relaxed_in": "r²SCAN", "starting_structure": "a calculated one from the Open Quantum Materials Database"}, "ground_state": {"method": "r²SCAN", "program": "dft", "energy_above_hull_meV_per_atom": 94, "magnetic_order": "none"}, "notes_on_the_results": {"notes": ["The crystal is so anisotropic that its polycrystal's shear modulus, and what follows from that, is only a rough guide."]}, "run_times": {"this_property": ["r²SCAN relaxation in a fixed cell for the elastic constants, 7 runs (12 atoms, 80 k-points): from 9 s to 24 s (both of those: 5 steps) on 16 vCPUs, summing to 1.9 min."]}}